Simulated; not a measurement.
{"material": "amorphous SiO₂/largely crystalline HfO₂ with an oxide layer of 50% Ga and 50% Li", "family": "dipole layers between amorphous silica and largely crystalline hafnia", "design": {"dopant": "Li", "codopant": "Ga", "share": 50}, "added_cations_1e14_per_cm2": {"Ga": 3.63, "Li": 3.63}, "method": "Learned potentials made this structure. NEP89 quenched the two films, and PET-MAD relaxed them, and then, with every mass set to 25 u, melted the middle of the stack at 5000 K, held it at 3200 K for 4.5 ps, cooled it to 1400 K in 9 ps and then to 100 K, and relaxed it. r²SCAN at 500 eV (PAW, Γ point, dipole correction) then relaxed it for up to 12 steps, towards 0.12 eV/Å. Atoms tagged 0 stayed where the potentials put them, and those tagged 2 moved as one body. The undoped stacks' and crystalline oxides' values were calculated beforehand in the DFT code, with the same PAW files. A threshold shift is the vacuum step of a blank, which is the same stack with a layer of HfO₂, less this stack's.", "check_against_measurements": "This method missed its check: for six elements, differences between mean shifts were 0.32 V off, where 0.25 was allowed and predicting no change gives 0.44. That supports a large change's direction, and not its size. The other quantities are unchecked. No measured shift was compared for Ga. No measured shift was compared for Li.", "limits": "There is no silicon channel, gate metal or fixed charge, and the layer was put at the interface by hand. The potentials have no explicit long-range electrostatics. PET-MAD's energies favour large dipoles more than r²SCAN's do, so it probably exaggerates differences between layers. The slab's free faces can set its gap. The melt's height is fixed by an assumed volume for each oxide, which the added thickness mostly repeats.", "note": "This is one small glass. Its step scatters from glass to glass by 0.6 to 1.2 V, depending on the layer, so only the mean of many is a prediction. A state's shares are as the DFT code divides it among the atoms, and another division would give other shares.", "zero_of_the_shifts": "The blank only adds HfO₂ to HfO₂, which should shift nothing, yet its vacuum step lies 0.26 ± 0.05 V from that of the stack with no layer, for an unknown cause. So the zero of these shifts is unsure by about that much, and those from the blank were mostly more negative than the measured ones.", "threshold_shift_of_all_cells_V": {"mean": -0.603, "standard_error": 0.082, "cells": 127, "mean_from_the_stack_with_no_layer": -0.336}, "r2SCAN": {"vacuum_step_hafnia_less_silica_eV": -1.408, "slab_gap_eV": 4.423, "highest_filled_state_shares": {"Si": 0.01, "O": 0.94, "Hf": 0.03, "Li": 0.0, "Ga": 0.02}, "lowest_empty_state_shares": {"Si": 0.0, "O": 0.41, "Hf": 0.54, "Li": 0.0, "Ga": 0.04}, "threshold_shift_V": -0.387, "largest_force_left_eV_per_angstrom": 0.619, "dopants": {"Ga": {"effective_coordination_number": 4.1, "oxygen_bond_angstrom": 1.88, "share_of_its_oxygens_on_Si": 0.13, "share_of_its_oxygens_on_Hf": 0.93}, "Li": {"effective_coordination_number": 3.08, "oxygen_bond_angstrom": 1.992, "share_of_its_oxygens_on_Si": 0.67, "share_of_its_oxygens_on_Hf": 0.5}}, "Si_O_Si_bridges": 43, "oxygens_on_one_Si": 10, "O_O_bonds": 0}, "structure_from_the_learned_potentials": {"cell_angstrom": [10.5, 10.5, 28.0], "elements": "Si O O Si O O Si O O O O O O O O O O O Si Si O Si O O O O Si Si O O Si O O Si Si O Si O Si Si O O O O Si Si O O O O O O O Si Si O O O Si Si Si O O Si O O O Si O O O Si O O O O Hf O O O O Hf O O O O Hf O O O O O O Hf O Hf O O Hf O O O O Hf Hf Hf Hf Hf O Hf Hf Hf Hf O Hf Hf Hf O Hf O O O O Hf O Hf O O O O O O O O O O Hf O O Hf O Hf O O O O Li Ga Ga O O O O Li O Li Ga Ga O Li", "tags": "0010011010001101100100001001101110110010011110000110110111001001011101011112112111121122221212222122122211212111212211221112211122121222112221121111111111111111", "positions_angstrom": [[9.808, 4.388, 6.052], [6.827, 3.411, 7.845], [9.733, 6.698, 12.18], [0.954, 9.727, 6.499], [6.502, 7.398, 5.503], [4.869, 6.769, 9.989], [3.004, 4.477, 9.19], [2.878, 5.903, 8.408], [8.536, 7.302, 9.857], [0.759, 0.532, 5.513], [5.803, 4.938, 6.055], [9.678, 7.114, 7.507], [7.109, 7.333, 13.367], [4.262, 1.001, 11.655], [9.866, 4.404, 7.666], [3.064, 8.379, 9.2], [9.4, 1.256, 11.893], [4.779, 7.23, 7.34], [6.358, 0.833, 6.487], [8.594, 0.051, 11.126], [8.28, 4.0, 5.657], [10.03, 7.358, 5.944], [0.396, 3.266, 5.559], [7.738, 0.859, 7.386], [6.309, 4.534, 10.285], [0.888, 8.255, 5.818], [6.811, 3.658, 6.249], [9.998, 6.894, 10.633], [2.302, 9.816, 11.231], [4.859, 0.7, 7.203], [0.055, 4.157, 9.101], [5.034, 5.858, 12.489], [6.368, 2.03, 12.906], [3.263, 0.778, 7.637], [5.876, 3.475, 9.212], [3.25, 4.808, 10.79], [3.914, 7.117, 8.683], [10.159, 9.804, 7.521], [5.878, 1.331, 11.467], [6.037, 6.415, 6.698], [4.265, 3.652, 8.664], [0.077, 3.391, 12.59], [5.977, 2.04, 10.021], [1.614, 3.739, 8.938], [4.019, 6.146, 11.279], [0.844, 1.93, 6.364], [7.196, 6.24, 7.857], [6.655, 10.052, 5.506], [10.175, 5.834, 5.377], [1.58, 1.749, 11.218], [10.44, 5.516, 9.936], [2.39, 1.992, 6.927], [0.685, 7.942, 10.272], [2.843, 0.788, 10.827], [7.415, 8.677, 5.9], [9.181, 9.187, 11.669], [9.963, 2.977, 10.044], [3.166, 0.91, 9.248], [9.21, 0.554, 8.033], [8.287, 7.394, 8.275], [0.048, 2.307, 11.395], [6.299, 2.237, 5.642], [8.869, 8.301, 5.256], [2.2, 8.354, 10.592], [10.222, 1.77, 7.564], [6.106, 5.082, 14.613], [6.96, 0.093, 11.369], [5.845, 6.444, 13.816], [7.6, 8.695, 7.542], [8.961, 0.286, 9.577], [2.43, 9.941, 7.167], [0.085, 3.247, 14.188], [4.548, 8.609, 17.81], [7.121, 8.159, 17.422], [9.552, 5.598, 19.119], [6.036, 9.195, 22.733], [5.729, 4.268, 16.555], [5.979, 5.971, 19.02], [2.538, 9.198, 22.735], [4.151, 0.535, 17.094], [2.521, 8.48, 15.813], [8.932, 8.156, 13.369], [9.384, 2.264, 14.778], [4.282, 6.792, 20.73], [9.004, 2.629, 18.316], [9.726, 7.95, 18.055], [4.281, 2.794, 22.307], [9.534, 6.756, 22.692], [0.784, 9.517, 20.922], [2.534, 3.943, 22.744], [0.447, 3.093, 17.0], [6.032, 1.501, 22.678], [7.145, 2.787, 15.927], [2.535, 0.132, 21.201], [0.777, 1.546, 20.722], [6.036, 0.132, 21.205], [4.28, 1.542, 20.721], [2.235, 8.066, 18.633], [9.536, 0.136, 21.208], [9.536, 9.2, 22.739], [1.042, 5.705, 16.896], [4.285, 9.515, 20.916], [7.785, 1.545, 20.725], [4.286, 8.048, 22.311], [2.256, 3.963, 16.291], [7.513, 1.221, 14.512], [0.782, 2.794, 22.312], [0.723, 1.706, 18.472], [6.029, 3.943, 22.734], [0.76, 6.646, 18.623], [7.859, 6.64, 18.452], [8.955, 3.588, 16.55], [7.787, 8.048, 22.312], [6.163, 0.472, 18.938], [6.033, 5.383, 21.21], [2.533, 5.384, 21.217], [4.112, 6.806, 18.634], [1.585, 2.952, 14.695], [0.785, 8.05, 22.316], [9.532, 1.504, 22.682], [7.748, 5.161, 17.041], [2.47, 0.469, 19.11], [8.161, 9.932, 14.07], [9.534, 5.386, 21.218], [7.788, 6.794, 20.729], [2.645, 9.585, 17.417], [9.561, 0.277, 19.139], [4.134, 3.264, 15.843], [7.785, 4.268, 20.924], [7.789, 9.517, 20.919], [2.542, 5.585, 19.142], [2.535, 6.755, 22.688], [10.128, 7.687, 14.845], [2.53, 1.501, 22.672], [0.784, 4.27, 20.93], [6.038, 6.752, 22.682], [6.082, 9.832, 17.163], [2.312, 5.668, 14.731], [4.28, 4.265, 20.919], [7.783, 2.797, 22.311], [9.532, 3.945, 22.744], [4.203, 1.85, 18.632], [5.551, 3.204, 18.239], [0.78, 6.797, 20.734], [10.024, 4.643, 14.904], [0.735, 0.069, 17.191], [4.438, 1.413, 15.432], [3.421, 6.972, 15.421], [7.904, 1.266, 18.769], [5.949, 0.145, 15.272], [4.17, 5.811, 16.817], [8.075, 0.185, 17.028], [4.925, 7.55, 14.555], [6.188, 9.084, 14.117], [2.551, 2.845, 18.128], [6.771, 6.198, 10.178], [0.569, 6.222, 15.137], [9.578, 9.69, 17.559], [2.913, 7.29, 11.618], [5.746, 3.907, 13.039]]}, "structure_after_r2SCAN": {"cell_angstrom": [10.5, 10.5, 28.0], "elements": "Si O O Si O O Si O O O O O O O O O O O Si Si O Si O O O O Si Si O O Si O O Si Si O Si O Si Si O O O O Si Si O O O O O O O Si Si O O O Si Si Si O O Si O O O Si O O O Si O O O O Hf O O O O Hf O O O O Hf O O O O O O Hf O Hf O O Hf O O O O Hf Hf Hf Hf Hf O Hf Hf Hf Hf O Hf Hf Hf O Hf O O O O Hf O Hf O O O O O O O O O O Hf O O Hf O Hf O O O O Li Ga Ga O O O O Li O Li Ga Ga O Li", "tags": "0010011010001101100100001001101110110010011110000110110111001001011101011112112111121122221212222122122211212111212211221112211122121222112221121111111111111111", "positions_angstrom": [[9.808, 4.388, 6.052], [6.827, 3.411, 7.845], [9.552, 6.737, 12.249], [0.954, 9.727, 6.499], [6.502, 7.398, 5.503], [4.84, 6.742, 9.994], [2.983, 4.471, 9.172], [2.878, 5.903, 8.408], [8.49, 7.296, 9.858], [0.759, 0.532, 5.513], [5.803, 4.938, 6.055], [9.678, 7.114, 7.507], [6.795, 7.394, 13.379], [4.22, 1.007, 11.63], [9.866, 4.404, 7.666], [3.017, 8.354, 9.191], [9.396, 1.25, 11.876], [4.779, 7.23, 7.34], [6.358, 0.833, 6.487], [8.541, 0.096, 11.112], [8.28, 4.0, 5.657], [10.03, 7.358, 5.944], [0.396, 3.266, 5.559], [7.738, 0.859, 7.386], [6.318, 4.51, 10.263], [0.888, 8.255, 5.818], [6.811, 3.658, 6.249], [9.912, 6.908, 10.716], [2.276, 9.818, 11.202], [4.859, 0.7, 7.203], [0.024, 4.19, 9.125], [4.947, 5.805, 12.477], [6.314, 2.17, 12.782], [3.263, 0.778, 7.637], [5.859, 3.445, 9.187], [3.218, 4.784, 10.768], [3.914, 7.117, 8.683], [10.159, 9.804, 7.521], [5.828, 1.371, 11.44], [6.037, 6.415, 6.698], [4.265, 3.652, 8.664], [0.037, 3.379, 12.606], [5.92, 2.027, 9.963], [1.58, 3.764, 8.927], [3.947, 6.132, 11.275], [0.844, 1.93, 6.364], [7.196, 6.24, 7.857], [6.655, 10.052, 5.506], [10.175, 5.834, 5.377], [1.56, 1.766, 11.213], [10.375, 5.534, 9.989], [2.39, 1.992, 6.927], [0.615, 7.942, 10.344], [2.807, 0.793, 10.814], [7.415, 8.677, 5.9], [9.058, 9.194, 11.627], [9.94, 2.998, 10.052], [3.143, 0.921, 9.239], [9.21, 0.554, 8.033], [8.287, 7.394, 8.275], [0.023, 2.316, 11.404], [6.299, 2.237, 5.642], [8.869, 8.301, 5.256], [2.145, 8.35, 10.583], [10.222, 1.77, 7.564], [5.595, 5.377, 14.871], [6.905, 0.138, 11.306], [5.492, 6.572, 13.84], [7.6, 8.695, 7.542], [8.943, 0.298, 9.567], [2.43, 9.941, 7.167], [-0.146, 3.383, 14.206], [3.967, 8.927, 17.571], [6.561, 8.495, 17.182], [8.995, 5.952, 18.876], [5.43, 9.518, 22.464], [5.371, 4.651, 16.743], [5.377, 6.147, 18.616], [1.932, 9.521, 22.466], [3.576, 0.838, 16.811], [2.096, 8.833, 15.512], [8.557, 8.295, 13.328], [9.103, 2.44, 14.764], [3.676, 7.116, 20.462], [8.498, 2.969, 18.115], [9.096, 8.349, 17.89], [3.675, 3.118, 22.038], [8.928, 7.08, 22.423], [0.178, 9.84, 20.653], [1.928, 4.266, 22.476], [-0.028, 3.537, 16.967], [5.426, 1.825, 22.409], [6.738, 3.149, 15.829], [1.929, 0.455, 20.933], [0.171, 1.87, 20.453], [5.43, 0.456, 20.936], [3.674, 1.865, 20.453], [1.648, 8.414, 18.344], [8.93, 0.46, 20.939], [8.93, 9.523, 22.471], [0.5, 6.086, 16.657], [3.679, 9.838, 20.647], [7.179, 1.869, 20.457], [3.68, 8.372, 22.043], [1.815, 4.385, 16.469], [7.211, 1.357, 14.63], [0.176, 3.118, 22.043], [0.116, 2.012, 18.307], [5.423, 4.266, 22.466], [0.156, 7.038, 18.359], [7.332, 7.033, 18.251], [8.527, 3.96, 16.377], [7.181, 8.372, 22.044], [5.575, 0.632, 18.716], [5.427, 5.706, 20.942], [1.927, 5.707, 20.949], [3.475, 7.168, 18.377], [1.325, 3.228, 14.874], [0.179, 8.374, 22.048], [8.926, 1.827, 22.414], [7.345, 5.53, 16.903], [1.926, 0.771, 18.833], [7.774, 10.078, 13.968], [8.928, 5.71, 20.95], [7.182, 7.118, 20.461], [2.056, 9.938, 17.119], [8.886, 0.646, 18.878], [3.736, 3.476, 16.408], [7.179, 4.592, 20.656], [7.183, 9.841, 20.651], [1.916, 5.918, 18.866], [1.929, 7.079, 22.419], [9.717, 7.929, 14.821], [1.924, 1.824, 22.404], [0.178, 4.593, 20.661], [5.432, 7.076, 22.414], [5.484, 10.131, 16.935], [1.88, 5.954, 14.474], [3.674, 4.589, 20.651], [7.177, 3.12, 22.043], [8.926, 4.269, 22.475], [3.66, 2.223, 18.289], [5.528, 3.175, 18.271], [0.174, 7.121, 20.465], [9.644, 4.828, 14.669], [0.135, 0.382, 16.965], [3.946, 1.827, 15.234], [2.934, 7.283, 15.141], [7.099, 1.885, 18.531], [5.418, 0.423, 15.024], [3.492, 6.093, 16.648], [7.484, 0.598, 16.648], [4.514, 7.752, 14.324], [5.759, 9.316, 13.935], [1.949, 3.224, 18.231], [6.737, 6.205, 10.062], [0.147, 6.422, 14.811], [8.926, 10.096, 17.33], [2.857, 7.281, 11.599], [6.111, 4.065, 12.192]]}, "run_times": ["melt and quench of 2 cells with the learned potential PET-MAD, 64 runs (160 atoms): 3,092 to 6,317 s each on 4 vCPUs (AMD EPYC, Intel Xeon).", "r²SCAN relaxation, 128 runs (160 atoms): 94 to 675 s each on 16 vCPUs (AMD EPYC, Intel Xeon).", "HSE06 single point, 4 runs (160 atoms): 408 to 799 s each on 16 vCPUs (AMD EPYC, Intel Xeon)."]}